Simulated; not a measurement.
{"material": "amorphous Al₁O₀.₃₃N₀.₇₈ on 4H-SiC", "family": "amorphous insulators on GaN and silicon carbide", "design": {"channel": "4H-SiC", "host": "Al", "guest": null, "share": 0.4, "nitrogen": 0.7}, "what": "one periodic stack of amorphous Al₁O₀.₃₃N₀.₇₈ and 4H-SiC(0001), with two interfaces", "formula": "Al63C120H24N55O24Si120", "method": "Quenched from the melt with the learned potential PET-MAD, and partly relaxed in r²SCAN with the channel's inner planes held. The barriers use this stack's line-up, HSE06 edges for the channel, and dielectric-dependent PBE0 edges for the vibrating glass. The channel is two mirrored halves, whose backs are capped with hydrogen and face each other across a gap.", "check_against_measurements": {"summary": "Barriers for holes were compared with 18 photoemission values from three groups, mostly of simple oxides on GaN. A change of insulator within one group's values was 0.63 eV off, against 1.03 eV for predicting no change, but among the metal oxides alone it was hardly better than predicting no change. Barriers for electrons failed the same check (1.6 eV off, no better than no change), and oxynitrides, the interface's own dipole and the other properties are unchecked.", "properties": {"barrier for holes": {"bar": "missed, with an error in a change of 0.63 eV, where 0.5 was allowed and predicting no change gives 1.03", "least_change_taken_as_resolved": "0.65 eV"}}, "failed": {"barrier for electrons": "an error in a change of 1.63 eV, against a bar of 0.50 and 1.60 for predicting no change"}}, "known_limit": "Against 12 measured cases on GaN and SiC, ten of this method's conduction edges were within about 0.8 eV, as often high as low. MgO's was about 3 eV too low, and that of an oxide of Al and Ti 1.5 eV too high. So a change in the barrier for electrons between insulators was no better than predicting none.", "caveats": ["By our own rule, a cell is partly crystallised if its cations' strongest Bragg peak is over half a perfect crystal's. Glassy ones have 0.15 to 0.4 of it, and some lie between.", "The hybrid's gaps of these glasses can miss those of real films by about 2 eV either way. Silica's is 9.9 eV against a measured 8.9 (Afanas'ev and Stesmans, 2000), and MgO's barriers on GaN are 2.3 eV for holes and 0.1 for electrons, against a measured 1.2 and 2.8 (Supardan and colleagues, 2019)."], "quench_ps": 13.8, "partly_crystallised": false, "strongest_bragg_peak_of_the_cations": 0.215, "barriers_ev": {"electrons": -0.087, "holes": 1.315}, "r2scan_gap_at_one_k_point_ev": 2.718, "largest_force_left_ev_angstrom": 0.089, "structure_from_learned_potential": {"lattice_angstrom": [[9.228, 5.328, 0.0], [-9.228, 5.328, 0.0], [0.0, 0.0, 45.446]], "sites_fractional": [["Si", 0.0046, 0.5013, 0.6017], ["Si", 0.1712, 0.8324, 0.6017], ["Si", 0.9996, 0.0009, 0.6002], ["Si", 0.1673, 0.3373, 0.6022], ["Si", 0.3399, 0.6728, 0.6057], ["Si", 0.3314, 0.1688, 0.6059], ["Si", 0.5035, 0.5031, 0.6053], ["Si", 0.6715, 0.8383, 0.6062], ["Si", 0.504, 0.0005, 0.6034], ["Si", 0.6645, 0.3315, 0.6038], ["Si", 0.835, 0.6649, 0.6037], ["Si", 0.8366, 0.1738, 0.6016], ["C", 0.1722, 0.6679, 0.5886], ["C", 0.336, 0.0038, 0.5897], ["C", 0.168, 0.1691, 0.5896], ["C", 0.3375, 0.5038, 0.5903], ["C", 0.5049, 0.8348, 0.5902], ["C", 0.4987, 0.3343, 0.5906], ["C", 0.6696, 0.6695, 0.5908], ["C", 0.8336, 0.0027, 0.5888], ["C", 0.6671, 0.1684, 0.5887], ["C", 0.8333, 0.4991, 0.5894], ["C", 0.0013, 0.8325, 0.5889], ["C", 0.0031, 0.3358, 0.5875], ["Si", 0.1683, 0.6669, 0.5475], ["Si", 0.3342, 0.0013, 0.5481], ["Si", 0.1676, 0.1674, 0.5477], ["Si", 0.3345, 0.5013, 0.5483], ["Si", 0.5008, 0.8331, 0.5484], ["Si", 0.4995, 0.3333, 0.5485], ["Si", 0.6667, 0.6671, 0.5485], ["Si", 0.8323, 0.9998, 0.5475], ["Si", 0.6663, 0.167, 0.5476], ["Si", 0.8328, 0.4997, 0.5478], ["Si", 0.9997, 0.8324, 0.5474], ["Si", 0.0005, 0.3338, 0.5469], ["C", 0.1667, 0.5, 0.5339], ["C", 0.3333, 0.8333, 0.5339], ["C", 0.1667, 1.0, 0.5339], ["C", 0.3333, 0.3333, 0.5339], ["C", 0.5, 0.6667, 0.5339], ["C", 0.5, 0.1667, 0.5339], ["C", 0.6667, 0.5, 0.5339], ["C", 0.8333, 0.8333, 0.5339], ["C", 0.6667, 1.0, 0.5339], ["C", 0.8333, 0.3333, 0.5339], ["C", 0.0, 0.6667, 0.5339], ["C", 0.0, 0.1667, 0.5339], ["Si", 0.1667, 0.5, 0.4922], ["Si", 0.3333, 0.8333, 0.4922], ["Si", 0.1667, 1.0, 0.4922], ["Si", 0.3333, 0.3333, 0.4922], ["Si", 0.5, 0.6667, 0.4922], ["Si", 0.5, 0.1667, 0.4922], ["Si", 0.6667, 0.5, 0.4922], ["Si", 0.8333, 0.8333, 0.4922], ["Si", 0.6667, 1.0, 0.4922], ["Si", 0.8333, 0.3333, 0.4922], ["Si", 0.0, 0.6667, 0.4922], ["Si", 0.0, 0.1667, 0.4922], ["C", 0.1667, 0.6667, 0.4783], ["C", 0.3333, 0.0, 0.4783], ["C", 0.1667, 0.1667, 0.4783], ["C", 0.3333, 0.5, 0.4783], ["C", 0.5, 0.8333, 0.4783], ["C", 0.5, 0.3333, 0.4783], ["C", 0.6667, 0.6667, 0.4783], ["C", 0.8333, 0.0, 0.4783], ["C", 0.6667, 0.1667, 0.4783], ["C", 0.8333, 0.5, 0.4783], ["C", 0.0, 0.8333, 0.4783], ["C", 0.0, 0.3333, 0.4783], ["Si", 0.1667, 0.6667, 0.4368], ["Si", 0.3333, 0.0, 0.4368], ["Si", 0.1667, 0.1667, 0.4368], ["Si", 0.3333, 0.5, 0.4368], ["Si", 0.5, 0.8333, 0.4368], ["Si", 0.5, 0.3333, 0.4368], ["Si", 0.6667, 0.6667, 0.4368], ["Si", 0.8333, 0.0, 0.4368], ["Si", 0.6667, 0.1667, 0.4368], ["Si", 0.8333, 0.5, 0.4368], ["Si", 0.0, 0.8333, 0.4368], ["Si", 0.0, 0.3333, 0.4368], ["C", 1.0, 0.5, 0.4231], ["C", 0.1667, 0.8333, 0.4231], ["C", 0.0, 0.0, 0.4231], ["C", 0.1667, 0.3333, 0.4231], ["C", 0.3333, 0.6667, 0.4231], ["C", 0.3333, 0.1667, 0.4231], ["C", 0.5, 0.5, 0.4231], ["C", 0.6667, 0.8333, 0.4231], ["C", 0.5, 1.0, 0.4231], ["C", 0.6667, 0.3333, 0.4231], ["C", 0.8333, 0.6667, 0.4231], ["C", 0.8333, 0.1667, 0.4231], ["Si", 1.0, 0.5, 0.3814], ["Si", 0.1667, 0.8333, 0.3814], ["Si", 0.0, 0.0, 0.3814], ["Si", 0.1667, 0.3333, 0.3814], ["Si", 0.3333, 0.6667, 0.3814], ["Si", 0.3333, 0.1667, 0.3814], ["Si", 0.5, 0.5, 0.3814], ["Si", 0.6667, 0.8333, 0.3814], ["Si", 0.5, 1.0, 0.3814], ["Si", 0.6667, 0.3333, 0.3814], ["Si", 0.8333, 0.6667, 0.3814], ["Si", 0.8333, 0.1667, 0.3814], ["C", 0.1667, 0.6667, 0.3675], ["C", 0.3333, 0.0, 0.3675], ["C", 0.1667, 0.1667, 0.3675], ["C", 0.3333, 0.5, 0.3675], ["C", 0.5, 0.8333, 0.3675], ["C", 0.5, 0.3333, 0.3675], ["C", 0.6667, 0.6667, 0.3675], ["C", 0.8333, 0.0, 0.3675], ["C", 0.6667, 0.1667, 0.3675], ["C", 0.8333, 0.5, 0.3675], ["C", 0.0, 0.8333, 0.3675], ["C", 0.0, 0.3333, 0.3675], ["H", 0.1667, 0.6667, 0.344], ["H", 0.3333, 0.0, 0.344], ["H", 0.1667, 0.1667, 0.344], ["H", 0.3333, 0.5, 0.344], ["H", 0.5, 0.8333, 0.344], ["H", 0.5, 0.3333, 0.344], ["H", 0.6667, 0.6667, 0.344], ["H", 0.8333, 0.0, 0.344], ["H", 0.6667, 0.1667, 0.344], ["H", 0.8333, 0.5, 0.344], ["H", 0.0, 0.8333, 0.344], ["H", 0.0, 0.3333, 0.344], ["Si", 0.0008, 0.5015, 0.9987], ["Si", 0.1718, 0.8366, 0.001], ["Si", 0.0001, 0.0076, 0.9973], ["Si", 0.1671, 0.3378, 0.0017], ["Si", 0.3391, 0.6732, 0.0024], ["Si", 0.3294, 0.169, 0.9987], ["Si", 0.5019, 0.5069, 0.0011], ["Si", 0.6732, 0.8386, 0.999], ["Si", 0.5082, 0.0091, 0.9985], ["Si", 0.6629, 0.3349, 0.9981], ["Si", 0.8338, 0.6642, 0.9997], ["Si", 0.8357, 0.1742, 0.9982], ["C", 0.1688, 0.6695, 0.0138], ["C", 0.3361, 0.0048, 0.0135], ["C", 0.1655, 0.1695, 0.0137], ["C", 0.3349, 0.5039, 0.0145], ["C", 0.5052, 0.8392, 0.0139], ["C", 0.4975, 0.3361, 0.0128], ["C", 0.6702, 0.6693, 0.014], ["C", 0.8363, 0.0064, 0.0132], ["C", 0.6698, 0.1737, 0.0133], ["C", 0.8332, 0.5005, 0.0135], ["C", 0.0013, 0.8368, 0.0114], ["C", 0.0021, 0.3376, 0.014], ["Si", 0.1667, 0.6671, 0.0555], ["Si", 0.3343, 0.0012, 0.055], ["Si", 0.1659, 0.1666, 0.0552], ["Si", 0.3336, 0.5005, 0.0561], ["Si", 0.5015, 0.8352, 0.0553], ["Si", 0.4997, 0.3334, 0.0549], ["Si", 0.6676, 0.6671, 0.0554], ["Si", 0.8341, 0.0015, 0.0547], ["Si", 0.6673, 0.1679, 0.0548], ["Si", 0.8329, 0.4994, 0.055], ["Si", 0.9999, 0.8342, 0.0547], ["Si", 0.9996, 0.3334, 0.0553], ["C", 0.1667, 0.5, 0.0691], ["C", 0.3333, 0.8333, 0.0691], ["C", 0.1667, 1.0, 0.0691], ["C", 0.3333, 0.3333, 0.0691], ["C", 0.5, 0.6667, 0.0691], ["C", 0.5, 0.1667, 0.0691], ["C", 0.6667, 0.5, 0.0691], ["C", 0.8333, 0.8333, 0.0691], ["C", 0.6667, 1.0, 0.0691], ["C", 0.8333, 0.3333, 0.0691], ["C", 0.0, 0.6667, 0.0691], ["C", 0.0, 0.1667, 0.0691], ["Si", 0.1667, 0.5, 0.1108], ["Si", 0.3333, 0.8333, 0.1108], ["Si", 0.1667, 1.0, 0.1108], ["Si", 0.3333, 0.3333, 0.1108], ["Si", 0.5, 0.6667, 0.1108], ["Si", 0.5, 0.1667, 0.1108], ["Si", 0.6667, 0.5, 0.1108], ["Si", 0.8333, 0.8333, 0.1108], ["Si", 0.6667, 1.0, 0.1108], ["Si", 0.8333, 0.3333, 0.1108], ["Si", 0.0, 0.6667, 0.1108], ["Si", 0.0, 0.1667, 0.1108], ["C", 0.1667, 0.6667, 0.1247], ["C", 0.3333, 0.0, 0.1247], ["C", 0.1667, 0.1667, 0.1247], ["C", 0.3333, 0.5, 0.1247], ["C", 0.5, 0.8333, 0.1247], ["C", 0.5, 0.3333, 0.1247], ["C", 0.6667, 0.6667, 0.1247], ["C", 0.8333, 0.0, 0.1247], ["C", 0.6667, 0.1667, 0.1247], ["C", 0.8333, 0.5, 0.1247], ["C", 0.0, 0.8333, 0.1247], ["C", 0.0, 0.3333, 0.1247], ["Si", 0.1667, 0.6667, 0.1662], ["Si", 0.3333, 0.0, 0.1662], ["Si", 0.1667, 0.1667, 0.1662], ["Si", 0.3333, 0.5, 0.1662], ["Si", 0.5, 0.8333, 0.1662], ["Si", 0.5, 0.3333, 0.1662], ["Si", 0.6667, 0.6667, 0.1662], ["Si", 0.8333, 0.0, 0.1662], ["Si", 0.6667, 0.1667, 0.1662], ["Si", 0.8333, 0.5, 0.1662], ["Si", 0.0, 0.8333, 0.1662], ["Si", 0.0, 0.3333, 0.1662], ["C", 1.0, 0.5, 0.1799], ["C", 0.1667, 0.8333, 0.1799], ["C", 0.0, 0.0, 0.1799], ["C", 0.1667, 0.3333, 0.1799], ["C", 0.3333, 0.6667, 0.1799], ["C", 0.3333, 0.1667, 0.1799], ["C", 0.5, 0.5, 0.1799], ["C", 0.6667, 0.8333, 0.1799], ["C", 0.5, 1.0, 0.1799], ["C", 0.6667, 0.3333, 0.1799], ["C", 0.8333, 0.6667, 0.1799], ["C", 0.8333, 0.1667, 0.1799], ["Si", 1.0, 0.5, 0.2216], ["Si", 0.1667, 0.8333, 0.2216], ["Si", 0.0, 0.0, 0.2216], ["Si", 0.1667, 0.3333, 0.2216], ["Si", 0.3333, 0.6667, 0.2216], ["Si", 0.3333, 0.1667, 0.2216], ["Si", 0.5, 0.5, 0.2216], ["Si", 0.6667, 0.8333, 0.2216], ["Si", 0.5, 1.0, 0.2216], ["Si", 0.6667, 0.3333, 0.2216], ["Si", 0.8333, 0.6667, 0.2216], ["Si", 0.8333, 0.1667, 0.2216], ["C", 0.1667, 0.6667, 0.2355], ["C", 0.3333, 0.0, 0.2355], ["C", 0.1667, 0.1667, 0.2355], ["C", 0.3333, 0.5, 0.2355], ["C", 0.5, 0.8333, 0.2355], ["C", 0.5, 0.3333, 0.2355], ["C", 0.6667, 0.6667, 0.2355], ["C", 0.8333, 0.0, 0.2355], ["C", 0.6667, 0.1667, 0.2355], ["C", 0.8333, 0.5, 0.2355], ["C", 0.0, 0.8333, 0.2355], ["C", 0.0, 0.3333, 0.2355], ["H", 0.1667, 0.6667, 0.259], ["H", 0.3333, 0.0, 0.259], ["H", 0.1667, 0.1667, 0.259], ["H", 0.3333, 0.5, 0.259], ["H", 0.5, 0.8333, 0.259], ["H", 0.5, 0.3333, 0.259], ["H", 0.6667, 0.6667, 0.259], ["H", 0.8333, 0.0, 0.259], ["H", 0.6667, 0.1667, 0.259], ["H", 0.8333, 0.5, 0.259], ["H", 0.0, 0.8333, 0.259], ["H", 0.0, 0.3333, 0.259], ["Al", 0.1703, 0.209, 0.9381], ["N", 0.6793, 0.6518, 0.9075], ["O", 0.1786, 0.3556, 0.9642], ["N", 0.8259, 0.568, 0.7368], ["Al", 0.1048, 0.0201, 0.8073], ["Al", 0.1615, 0.651, 0.6582], ["N", 0.8806, 0.1899, 0.8462], ["N", 0.7051, 0.3413, 0.8512], ["Al", 0.8519, 0.4281, 0.8788], ["N", 0.0458, 0.2326, 0.911], ["Al", 0.0784, 0.6677, 0.8632], ["O", 0.9576, 0.6785, 0.7935], ["Al", 0.3274, 0.5147, 0.9441], ["O", 0.4075, 0.606, 0.8031], ["O", 0.0796, 0.6863, 0.6911], ["N", 0.4203, 0.0389, 0.8593], ["Al", 0.8796, 0.0088, 0.7705], ["N", 0.7044, 0.673, 0.6994], ["O", 0.9897, 0.9882, 0.6369], ["N", 0.2135, 0.5386, 0.9146], ["Al", 0.8404, 0.4834, 0.6555], ["Al", 0.4718, 0.2803, 0.9383], ["Al", 0.6489, 0.4695, 0.8362], ["Al", 0.8294, 0.4744, 0.946], ["Al", 0.5208, 0.1161, 0.7109], ["Al", 0.9958, 0.3534, 0.9382], ["Al", 0.357, 0.8401, 0.9502], ["N", 0.2733, 0.731, 0.8515], ["N", 0.188, 0.0133, 0.9073], ["N", 0.0861, 0.851, 0.7403], ["N", 0.3391, 0.6733, 0.6442], ["O", 0.6131, 0.8233, 0.7532], ["N", 0.8422, 0.1817, 0.6392], ["N", 0.5224, 0.5052, 0.7428], ["N", 0.6915, 0.8477, 0.6447], ["Al", 0.8554, 0.0288, 0.6556], ["N", 0.4746, 0.6694, 0.8766], ["O", 0.1895, 0.8421, 0.9632], ["Al", 0.408, 0.9793, 0.7842], ["N", 0.328, 0.1656, 0.645], ["Al", 0.5399, 0.9805, 0.8422], ["N", 0.7969, 0.3432, 0.786], ["N", 0.1715, 0.8295, 0.6397], ["N", 0.101, 0.4015, 0.7971], ["N", 0.5116, 0.0493, 0.7491], ["Al", 0.2048, 0.3877, 0.8938], ["Al", 0.2297, 0.5453, 0.7199], ["N", 0.6945, 0.8342, 0.9623], ["N", 0.311, 0.7751, 0.7719], ["Al", 0.4921, 0.3287, 0.6624], ["Al", 0.3568, 0.3556, 0.7242], ["Al", 0.8358, 0.7178, 0.8831], ["N", 0.4829, 0.3834, 0.8594], ["O", 0.3178, 0.3617, 0.6855], ["N", 0.3625, 0.9549, 0.6922], ["O", 0.9979, 0.4856, 0.8527], ["N", 0.0055, 0.4975, 0.6391], ["Al", 0.4853, 0.8708, 0.6763], ["O", 0.7845, 0.6462, 0.8475], ["Al", 0.8289, 0.7228, 0.8114], ["Al", 0.57, 0.6878, 0.7255], ["N", 0.8397, 0.178, 0.9605], ["Al", 0.8385, 0.0811, 0.7156], ["N", 0.6619, 0.0563, 0.6935], ["N", 0.5194, 0.1874, 0.91], ["O", 0.088, 0.9487, 0.6845], ["Al", 0.8042, 0.5158, 0.7763], ["N", 0.9918, 0.4944, 0.9619], ["Al", 0.6837, 0.1516, 0.7696], ["Al", 0.3264, 0.6953, 0.8918], ["Al", 0.2625, 0.9012, 0.8384], ["O", 0.5006, 0.5307, 0.9641], ["O", 0.2314, 0.1628, 0.7201], ["Al", 0.0036, 0.3344, 0.6635], ["O", 0.3463, 0.8481, 0.9117], ["N", 0.5396, 0.3017, 0.7014], ["N", 0.6634, 0.3284, 0.6427], ["Al", 0.164, 0.159, 0.6824], ["Al", 0.677, 0.6711, 0.9472], ["N", 0.5101, 0.0078, 0.9613], ["Al", 0.3597, 0.0145, 0.8994], ["Al", 0.3612, 0.612, 0.8413], ["N", 0.6497, 0.3344, 0.9596], ["N", 0.5062, 0.5066, 0.6444], ["O", 0.1665, 0.1163, 0.843], ["O", 0.8725, 0.4051, 0.6882], ["Al", 0.8693, 0.1727, 0.8917], ["N", 0.59, 0.0718, 0.807], ["O", 0.1643, 0.3471, 0.6385], ["Al", 0.5312, 0.2397, 0.8709], ["Al", 0.1306, 0.7788, 0.7731], ["Al", 0.4924, 0.5099, 0.7834], ["O", 0.0916, 0.8396, 0.8554], ["N", 0.8808, 0.9102, 0.8748], ["Al", 0.8234, 0.0078, 0.9446], ["Al", 0.6494, 0.4843, 0.7183], ["Al", 0.1556, 0.976, 0.9463], ["O", 0.1643, 0.4893, 0.6833], ["N", 0.3078, 0.1646, 0.9607], ["Al", 0.6604, 0.1534, 0.9359], ["N", 0.8424, 0.6642, 0.6435], ["Al", 0.6784, 0.6769, 0.6593], ["Al", 0.2481, 0.5753, 0.7778], ["Al", 0.0131, 0.8417, 0.6524], ["O", 0.8167, 0.6375, 0.9621], ["N", 0.0133, 0.0227, 0.9582], ["N", 0.0909, 0.1148, 0.7757], ["Al", 0.0796, 0.9901, 0.875], ["N", 0.2571, 0.431, 0.7477], ["Al", 0.5009, 0.5165, 0.8904], ["N", 0.8499, 0.1595, 0.7546], ["O", 0.3441, 0.6758, 0.9652], ["Al", 0.0527, 0.3655, 0.8361], ["N", 0.2283, 0.414, 0.8532], ["O", 0.9328, 0.6193, 0.8906], ["O", 0.3488, 0.3368, 0.8003], ["N", 0.506, 0.0035, 0.6413], ["N", 0.8401, 0.3284, 0.9117], ["N", 0.885, 0.9166, 0.8081], ["Al", 0.0918, 0.0277, 0.741], ["Al", 0.6754, 0.1595, 0.6575], ["N", 0.4189, 0.7184, 0.7097], ["Al", 0.8384, 0.991, 0.8413], ["N", 0.6684, 0.5443, 0.7984], ["Al", 0.3208, 0.494, 0.6591], ["Al", 0.8749, 0.7649, 0.7256], ["O", 0.6488, 0.9089, 0.8502], ["Al", 0.9604, 0.5391, 0.7164], ["Al", 0.7527, 0.2478, 0.8233], ["Al", 0.6652, 0.8402, 0.8876], ["Al", 0.3094, 0.3078, 0.8392], ["Al", 0.3369, 0.9987, 0.6541], ["Al", 0.4641, 0.8462, 0.7432], ["N", 0.983, 0.1585, 0.685], ["Al", 0.1904, 0.3071, 0.7792], ["N", 0.2309, 0.9449, 0.8008], ["N", 0.3594, 0.383, 0.9177], ["N", 0.0761, 0.5311, 0.7447], ["N", 0.8913, 0.9437, 0.733], ["Al", 0.1776, 0.8679, 0.7055], ["N", 0.72, 0.0105, 0.9098], ["Al", 0.9645, 0.3594, 0.7674]]}, "structure_after_r2scan": {"lattice_angstrom": [[9.228, 5.328, 0.0], [-9.228, 5.328, 0.0], [0.0, 0.0, 45.446]], "sites_fractional": [["Si", 0.0025, 0.498, 0.6017], ["Si", 0.1692, 0.8294, 0.6016], ["Si", 0.9979, 0.9983, 0.6004], ["Si", 0.1653, 0.3341, 0.6021], ["Si", 0.3378, 0.6697, 0.6056], ["Si", 0.3291, 0.1648, 0.6058], ["Si", 0.5008, 0.4991, 0.6053], ["Si", 0.6688, 0.8345, 0.6061], ["Si", 0.5023, 0.998, 0.6032], ["Si", 0.663, 0.3283, 0.6037], ["Si", 0.833, 0.6618, 0.6036], ["Si", 0.835, 0.1705, 0.6016], ["C", 0.1703, 0.6651, 0.5887], ["C", 0.3343, 0.0009, 0.5897], ["C", 0.1661, 0.1663, 0.5897], ["C", 0.3356, 0.5011, 0.5905], ["C", 0.5028, 0.8322, 0.5902], ["C", 0.4971, 0.3313, 0.5907], ["C", 0.6675, 0.6664, 0.5909], ["C", 0.8319, 0.9997, 0.589], ["C", 0.6659, 0.1658, 0.5886], ["C", 0.8319, 0.4967, 0.5894], ["C", 0.9998, 0.8305, 0.5891], ["C", 0.0014, 0.3331, 0.5876], ["Si", 0.1681, 0.6663, 0.5475], ["Si", 0.3339, 0.0008, 0.548], ["Si", 0.1672, 0.1669, 0.5477], ["Si", 0.3342, 0.5009, 0.5483], ["Si", 0.5005, 0.8326, 0.5483], ["Si", 0.4991, 0.3327, 0.5484], ["Si", 0.6664, 0.6666, 0.5485], ["Si", 0.832, 0.9994, 0.5475], ["Si", 0.6662, 0.1665, 0.5475], ["Si", 0.8325, 0.4992, 0.5477], ["Si", 0.9995, 0.8321, 0.5474], ["Si", 0.0003, 0.3333, 0.5469], ["C", 0.1667, 0.5, 0.5339], ["C", 0.3333, 0.8333, 0.5339], ["C", 0.1667, 1.0, 0.5339], ["C", 0.3333, 0.3333, 0.5339], ["C", 0.5, 0.6667, 0.5339], ["C", 0.5, 0.1667, 0.5339], ["C", 0.6667, 0.5, 0.5339], ["C", 0.8333, 0.8333, 0.5339], ["C", 0.6667, 1.0, 0.5339], ["C", 0.8333, 0.3333, 0.5339], ["C", 0.0, 0.6667, 0.5339], ["C", 0.0, 0.1667, 0.5339], ["Si", 0.1667, 0.5, 0.4922], ["Si", 0.3333, 0.8333, 0.4922], ["Si", 0.1667, 1.0, 0.4922], ["Si", 0.3333, 0.3333, 0.4922], ["Si", 0.5, 0.6667, 0.4922], ["Si", 0.5, 0.1667, 0.4922], ["Si", 0.6667, 0.5, 0.4922], ["Si", 0.8333, 0.8333, 0.4922], ["Si", 0.6667, 1.0, 0.4922], ["Si", 0.8333, 0.3333, 0.4922], ["Si", 0.0, 0.6667, 0.4922], ["Si", 0.0, 0.1667, 0.4922], ["C", 0.1667, 0.6667, 0.4783], ["C", 0.3333, 0.0, 0.4783], ["C", 0.1667, 0.1667, 0.4783], ["C", 0.3333, 0.5, 0.4783], ["C", 0.5, 0.8333, 0.4783], ["C", 0.5, 0.3333, 0.4783], ["C", 0.6667, 0.6667, 0.4783], ["C", 0.8333, 0.0, 0.4783], ["C", 0.6667, 0.1667, 0.4783], ["C", 0.8333, 0.5, 0.4783], ["C", 0.0, 0.8333, 0.4783], ["C", 0.0, 0.3333, 0.4783], ["Si", 0.1667, 0.6667, 0.4368], ["Si", 0.3333, 0.0, 0.4368], ["Si", 0.1667, 0.1667, 0.4368], ["Si", 0.3333, 0.5, 0.4368], ["Si", 0.5, 0.8333, 0.4368], ["Si", 0.5, 0.3333, 0.4368], ["Si", 0.6667, 0.6667, 0.4368], ["Si", 0.8333, 0.0, 0.4368], ["Si", 0.6667, 0.1667, 0.4368], ["Si", 0.8333, 0.5, 0.4368], ["Si", 0.0, 0.8333, 0.4368], ["Si", 0.0, 0.3333, 0.4368], ["C", 1.0, 0.5, 0.4231], ["C", 0.1667, 0.8333, 0.4231], ["C", 0.0, 0.0, 0.4231], ["C", 0.1667, 0.3333, 0.4231], ["C", 0.3333, 0.6667, 0.4231], ["C", 0.3333, 0.1667, 0.4231], ["C", 0.5, 0.5, 0.4231], ["C", 0.6667, 0.8333, 0.4231], ["C", 0.5, 1.0, 0.4231], ["C", 0.6667, 0.3333, 0.4231], ["C", 0.8333, 0.6667, 0.4231], ["C", 0.8333, 0.1667, 0.4231], ["Si", 1.0, 0.5, 0.3814], ["Si", 0.1667, 0.8333, 0.3814], ["Si", 0.0, 0.0, 0.3814], ["Si", 0.1667, 0.3333, 0.3814], ["Si", 0.3333, 0.6667, 0.3814], ["Si", 0.3333, 0.1667, 0.3814], ["Si", 0.5, 0.5, 0.3814], ["Si", 0.6667, 0.8333, 0.3814], ["Si", 0.5, 1.0, 0.3814], ["Si", 0.6667, 0.3333, 0.3814], ["Si", 0.8333, 0.6667, 0.3814], ["Si", 0.8333, 0.1667, 0.3814], ["C", 0.1667, 0.6667, 0.3675], ["C", 0.3333, 0.0, 0.3675], ["C", 0.1667, 0.1667, 0.3675], ["C", 0.3333, 0.5, 0.3675], ["C", 0.5, 0.8333, 0.3675], ["C", 0.5, 0.3333, 0.3675], ["C", 0.6667, 0.6667, 0.3675], ["C", 0.8333, 0.0, 0.3675], ["C", 0.6667, 0.1667, 0.3675], ["C", 0.8333, 0.5, 0.3675], ["C", 0.0, 0.8333, 0.3675], ["C", 0.0, 0.3333, 0.3675], ["H", 0.1667, 0.6667, 0.344], ["H", 0.3333, 0.0, 0.344], ["H", 0.1667, 0.1667, 0.344], ["H", 0.3333, 0.5, 0.344], ["H", 0.5, 0.8333, 0.344], ["H", 0.5, 0.3333, 0.344], ["H", 0.6667, 0.6667, 0.344], ["H", 0.8333, 0.0, 0.344], ["H", 0.6667, 0.1667, 0.344], ["H", 0.8333, 0.5, 0.344], ["H", 0.0, 0.8333, 0.344], ["H", 0.0, 0.3333, 0.344], ["Si", 0.9976, 0.4973, 0.9986], ["Si", 0.1694, 0.8331, 0.001], ["Si", 0.9976, 0.0038, 0.9974], ["Si", 0.1649, 0.335, 0.002], ["Si", 0.336, 0.6693, 0.0024], ["Si", 0.3262, 0.1651, 0.9987], ["Si", 0.4988, 0.5035, 0.0013], ["Si", 0.6695, 0.8332, 0.9991], ["Si", 0.5045, 0.0045, 0.9986], ["Si", 0.6596, 0.3309, 0.9981], ["Si", 0.8313, 0.6611, 0.0001], ["Si", 0.8317, 0.1685, 0.9986], ["C", 0.1658, 0.6658, 0.0137], ["C", 0.3336, 0.0018, 0.0135], ["C", 0.1632, 0.1668, 0.0137], ["C", 0.3324, 0.501, 0.0146], ["C", 0.5026, 0.8354, 0.0139], ["C", 0.4951, 0.3331, 0.0126], ["C", 0.6675, 0.6656, 0.0143], ["C", 0.8333, 0.002, 0.0133], ["C", 0.6668, 0.17, 0.0134], ["C", 0.8307, 0.4971, 0.0135], ["C", 0.9992, 0.8336, 0.0114], ["C", 0.9992, 0.3337, 0.0139], ["Si", 0.1662, 0.6664, 0.0555], ["Si", 0.3338, 0.0007, 0.055], ["Si", 0.1654, 0.166, 0.0553], ["Si", 0.3333, 0.5001, 0.0561], ["Si", 0.5011, 0.8345, 0.0553], ["Si", 0.4992, 0.3328, 0.0549], ["Si", 0.667, 0.6663, 0.0556], ["Si", 0.8336, 0.0007, 0.0548], ["Si", 0.6667, 0.1673, 0.0548], ["Si", 0.8324, 0.4987, 0.055], ["Si", 0.9996, 0.8336, 0.0547], ["Si", 0.9991, 0.3329, 0.0553], ["C", 0.1667, 0.5, 0.0691], ["C", 0.3333, 0.8333, 0.0691], ["C", 0.1667, 1.0, 0.0691], ["C", 0.3333, 0.3333, 0.0691], ["C", 0.5, 0.6667, 0.0691], ["C", 0.5, 0.1667, 0.0691], ["C", 0.6667, 0.5, 0.0691], ["C", 0.8333, 0.8333, 0.0691], ["C", 0.6667, 1.0, 0.0691], ["C", 0.8333, 0.3333, 0.0691], ["C", 0.0, 0.6667, 0.0691], ["C", 0.0, 0.1667, 0.0691], ["Si", 0.1667, 0.5, 0.1108], ["Si", 0.3333, 0.8333, 0.1108], ["Si", 0.1667, 1.0, 0.1108], ["Si", 0.3333, 0.3333, 0.1108], ["Si", 0.5, 0.6667, 0.1108], ["Si", 0.5, 0.1667, 0.1108], ["Si", 0.6667, 0.5, 0.1108], ["Si", 0.8333, 0.8333, 0.1108], ["Si", 0.6667, 1.0, 0.1108], ["Si", 0.8333, 0.3333, 0.1108], ["Si", 0.0, 0.6667, 0.1108], ["Si", 0.0, 0.1667, 0.1108], ["C", 0.1667, 0.6667, 0.1247], ["C", 0.3333, 0.0, 0.1247], ["C", 0.1667, 0.1667, 0.1247], ["C", 0.3333, 0.5, 0.1247], ["C", 0.5, 0.8333, 0.1247], ["C", 0.5, 0.3333, 0.1247], ["C", 0.6667, 0.6667, 0.1247], ["C", 0.8333, 0.0, 0.1247], ["C", 0.6667, 0.1667, 0.1247], ["C", 0.8333, 0.5, 0.1247], ["C", 0.0, 0.8333, 0.1247], ["C", 0.0, 0.3333, 0.1247], ["Si", 0.1667, 0.6667, 0.1662], ["Si", 0.3333, 0.0, 0.1662], ["Si", 0.1667, 0.1667, 0.1662], ["Si", 0.3333, 0.5, 0.1662], ["Si", 0.5, 0.8333, 0.1662], ["Si", 0.5, 0.3333, 0.1662], ["Si", 0.6667, 0.6667, 0.1662], ["Si", 0.8333, 0.0, 0.1662], ["Si", 0.6667, 0.1667, 0.1662], ["Si", 0.8333, 0.5, 0.1662], ["Si", 0.0, 0.8333, 0.1662], ["Si", 0.0, 0.3333, 0.1662], ["C", 1.0, 0.5, 0.1799], ["C", 0.1667, 0.8333, 0.1799], ["C", 0.0, 0.0, 0.1799], ["C", 0.1667, 0.3333, 0.1799], ["C", 0.3333, 0.6667, 0.1799], ["C", 0.3333, 0.1667, 0.1799], ["C", 0.5, 0.5, 0.1799], ["C", 0.6667, 0.8333, 0.1799], ["C", 0.5, 1.0, 0.1799], ["C", 0.6667, 0.3333, 0.1799], ["C", 0.8333, 0.6667, 0.1799], ["C", 0.8333, 0.1667, 0.1799], ["Si", 1.0, 0.5, 0.2216], ["Si", 0.1667, 0.8333, 0.2216], ["Si", 0.0, 0.0, 0.2216], ["Si", 0.1667, 0.3333, 0.2216], ["Si", 0.3333, 0.6667, 0.2216], ["Si", 0.3333, 0.1667, 0.2216], ["Si", 0.5, 0.5, 0.2216], ["Si", 0.6667, 0.8333, 0.2216], ["Si", 0.5, 1.0, 0.2216], ["Si", 0.6667, 0.3333, 0.2216], ["Si", 0.8333, 0.6667, 0.2216], ["Si", 0.8333, 0.1667, 0.2216], ["C", 0.1667, 0.6667, 0.2355], ["C", 0.3333, 0.0, 0.2355], ["C", 0.1667, 0.1667, 0.2355], ["C", 0.3333, 0.5, 0.2355], ["C", 0.5, 0.8333, 0.2355], ["C", 0.5, 0.3333, 0.2355], ["C", 0.6667, 0.6667, 0.2355], ["C", 0.8333, 0.0, 0.2355], ["C", 0.6667, 0.1667, 0.2355], ["C", 0.8333, 0.5, 0.2355], ["C", 0.0, 0.8333, 0.2355], ["C", 0.0, 0.3333, 0.2355], ["H", 0.1667, 0.6667, 0.259], ["H", 0.3333, 0.0, 0.259], ["H", 0.1667, 0.1667, 0.259], ["H", 0.3333, 0.5, 0.259], ["H", 0.5, 0.8333, 0.259], ["H", 0.5, 0.3333, 0.259], ["H", 0.6667, 0.6667, 0.259], ["H", 0.8333, 0.0, 0.259], ["H", 0.6667, 0.1667, 0.259], ["H", 0.8333, 0.5, 0.259], ["H", 0.0, 0.8333, 0.259], ["H", 0.0, 0.3333, 0.259], ["Al", 0.1636, 0.2039, 0.9394], ["N", 0.6774, 0.6365, 0.9077], ["O", 0.1763, 0.3514, 0.9645], ["N", 0.8208, 0.5548, 0.7366], ["Al", 0.1, 0.0047, 0.8067], ["Al", 0.1582, 0.6456, 0.6581], ["N", 0.878, 0.1768, 0.8462], ["N", 0.7016, 0.3266, 0.851], ["Al", 0.8475, 0.4139, 0.8787], ["N", 0.042, 0.2289, 0.9118], ["Al", 0.081, 0.6541, 0.8649], ["O", 0.9521, 0.6634, 0.7931], ["Al", 0.3246, 0.51, 0.9442], ["O", 0.4021, 0.5906, 0.8028], ["O", 0.0739, 0.6761, 0.691], ["N", 0.417, 0.0267, 0.8591], ["Al", 0.8755, 0.9947, 0.7702], ["N", 0.6991, 0.6594, 0.6994], ["O", 0.9848, 0.9821, 0.6371], ["N", 0.2211, 0.538, 0.9138], ["Al", 0.8376, 0.4776, 0.6553], ["Al", 0.4634, 0.2727, 0.9376], ["Al", 0.6448, 0.4544, 0.8358], ["Al", 0.825, 0.4729, 0.9462], ["Al", 0.5163, 0.1006, 0.7105], ["Al", 0.9804, 0.3365, 0.9391], ["Al", 0.3533, 0.8336, 0.9498], ["N", 0.2754, 0.7203, 0.8514], ["N", 0.1828, 0.9988, 0.9071], ["N", 0.0806, 0.838, 0.74], ["N", 0.3377, 0.6699, 0.6446], ["O", 0.6039, 0.8039, 0.7536], ["N", 0.8393, 0.1765, 0.6393], ["N", 0.5173, 0.4888, 0.7427], ["N", 0.685, 0.8412, 0.6452], ["Al", 0.8504, 0.0227, 0.6557], ["N", 0.4782, 0.6582, 0.8755], ["O", 0.1868, 0.8376, 0.9633], ["Al", 0.4017, 0.9626, 0.7838], ["N", 0.3234, 0.1581, 0.6451], ["Al", 0.5335, 0.9635, 0.8418], ["N", 0.7896, 0.3277, 0.7858], ["N", 0.1684, 0.8239, 0.6397], ["N", 0.095, 0.3868, 0.797], ["N", 0.5057, 0.0329, 0.7488], ["Al", 0.2017, 0.3802, 0.8942], ["Al", 0.2245, 0.5312, 0.7198], ["N", 0.69, 0.8257, 0.9624], ["N", 0.3045, 0.7597, 0.7715], ["Al", 0.4894, 0.3211, 0.6621], ["Al", 0.3505, 0.3435, 0.7243], ["Al", 0.8332, 0.7023, 0.8829], ["N", 0.4789, 0.3696, 0.8592], ["O", 0.3138, 0.3537, 0.6857], ["N", 0.3575, 0.9409, 0.6918], ["O", 0.9986, 0.4725, 0.854], ["N", 0.0028, 0.4923, 0.6392], ["Al", 0.4825, 0.857, 0.6741], ["O", 0.7802, 0.6299, 0.8474], ["Al", 0.8242, 0.7076, 0.8113], ["Al", 0.5637, 0.6716, 0.7255], ["N", 0.832, 0.168, 0.9608], ["Al", 0.834, 0.0697, 0.7154], ["N", 0.6588, 0.0465, 0.6931], ["N", 0.5131, 0.1784, 0.9098], ["O", 0.0844, 0.9401, 0.6845], ["Al", 0.7984, 0.5011, 0.776], ["N", 0.9853, 0.4852, 0.9615], ["Al", 0.6772, 0.1356, 0.7695], ["Al", 0.336, 0.692, 0.8913], ["Al", 0.2589, 0.8872, 0.8382], ["O", 0.4961, 0.526, 0.9643], ["O", 0.2275, 0.1515, 0.7199], ["Al", 0.9999, 0.3281, 0.6633], ["O", 0.3496, 0.8416, 0.9113], ["N", 0.5357, 0.2875, 0.7008], ["N", 0.6611, 0.3231, 0.6425], ["Al", 0.1611, 0.1507, 0.6821], ["Al", 0.6718, 0.6629, 0.9473], ["N", 0.5053, 0.0021, 0.9613], ["Al", 0.3558, 0.0037, 0.8991], ["Al", 0.359, 0.5977, 0.841], ["N", 0.6451, 0.3279, 0.9591], ["N", 0.5019, 0.5, 0.6445], ["O", 0.1615, 0.1003, 0.8426], ["O", 0.8686, 0.3959, 0.6878], ["Al", 0.8635, 0.1607, 0.892], ["N", 0.5835, 0.0565, 0.8068], ["O", 0.1623, 0.3429, 0.6385], ["Al", 0.5269, 0.2262, 0.8706], ["Al", 0.1246, 0.7634, 0.7726], ["Al", 0.4871, 0.4954, 0.7832], ["O", 0.0904, 0.8231, 0.8562], ["N", 0.8777, 0.8935, 0.874], ["Al", 0.8155, 0.9976, 0.9448], ["Al", 0.6441, 0.4695, 0.718], ["Al", 0.151, 0.97, 0.9461], ["O", 0.1594, 0.4805, 0.6832], ["N", 0.3017, 0.158, 0.9606], ["Al", 0.6545, 0.1541, 0.9371], ["N", 0.8394, 0.6588, 0.6435], ["Al", 0.6739, 0.6693, 0.6593], ["Al", 0.2419, 0.5601, 0.7774], ["Al", 0.0099, 0.836, 0.6522], ["O", 0.8123, 0.6319, 0.9626], ["N", 0.0082, 0.0168, 0.9582], ["N", 0.0856, 0.1, 0.7753], ["Al", 0.076, 0.9738, 0.8745], ["N", 0.2497, 0.4159, 0.7476], ["Al", 0.4985, 0.5036, 0.8902], ["N", 0.8442, 0.1446, 0.7547], ["O", 0.3396, 0.6703, 0.9652], ["Al", 0.0495, 0.3521, 0.8362], ["N", 0.2251, 0.4, 0.8534], ["O", 0.9296, 0.6047, 0.891], ["O", 0.3436, 0.3221, 0.8002], ["N", 0.5035, 0.9996, 0.6411], ["N", 0.83, 0.3123, 0.9116], ["N", 0.881, 0.9017, 0.8078], ["Al", 0.0866, 0.0149, 0.7403], ["Al", 0.6725, 0.1541, 0.6576], ["N", 0.4136, 0.7024, 0.7095], ["Al", 0.8365, 0.9786, 0.8409], ["N", 0.6634, 0.53, 0.7981], ["Al", 0.3174, 0.4875, 0.6596], ["Al", 0.8695, 0.751, 0.7253], ["O", 0.6482, 0.8993, 0.8499], ["Al", 0.9564, 0.5277, 0.7162], ["Al", 0.7476, 0.2319, 0.823], ["Al", 0.6682, 0.8287, 0.8867], ["Al", 0.3046, 0.2927, 0.8391], ["Al", 0.3341, 0.9916, 0.6541], ["Al", 0.4585, 0.83, 0.7428], ["N", 0.9801, 0.1511, 0.6851], ["Al", 0.1846, 0.2922, 0.7791], ["N", 0.2255, 0.9292, 0.8006], ["N", 0.3567, 0.3746, 0.9179], ["N", 0.07, 0.5168, 0.7447], ["N", 0.8858, 0.9303, 0.7325], ["Al", 0.1731, 0.8576, 0.7052], ["N", 0.7205, 0.9946, 0.9094], ["Al", 0.9578, 0.3446, 0.7672]]}, "definitions": "The barrier for holes is the channel's valence edge less the insulator's, and that for electrons is the insulator's conduction edge less the channel's. By our own rule, the glass's valence edge passes over one filled level for every 20 anions, which in oxides usually puts it 0.2 to 0.7 eV under the highest, and with nitrogen can put it further. Its conduction edge passes over up to as many empty levels that are spread over fewer than ten atoms.", "run_times": ["r²SCAN and HSE06 on the channel's crystal (8 atoms): 8 s on 16 vCPUs (Intel Xeon).", "melt, quench and vibrations of the glass with PET-MAD, 6 runs (135 atoms): 2,981 to 3,969 s each on 4 vCPUs (AMD EPYC).", "r²SCAN relaxation of the glass in the DFT code, 6 runs (135 atoms): 101 to 313 s each on 16 vCPUs (AMD EPYC, Intel Xeon).", "levels of the glass in the DFT code, once with HSE06 and twice with dielectric-dependent PBE0, 6 runs (135 atoms): 125 to 267 s each on 16 vCPUs (AMD EPYC).", "melt and quench of the insulator on the channel with PET-MAD, 10 runs (310 atoms): 708 to 1,739 s each on 16 vCPUs (AMD EPYC, Intel Xeon).", "r²SCAN relaxation of the stack in the DFT code, 10 runs (406 atoms): 131 to 366 s each on 16 vCPUs (AMD EPYC, Intel Xeon)."]}